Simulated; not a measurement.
{"reaction": "W(OtBu)6 + NH3 → W(NH2)(OtBu)5 + tBuOH", "what": "Exchange of OtBu in hexakis(tert-butoxo)tungsten with NH3, in the gas", "ligands": {"OtBu": "tert-butoxo", "NH2": "amido"}, "about": "Each species is calculated as one uncharged molecule in vacuum, in its lowest form found, whatever its form in a real solid, liquid or vapour. Molecules are chosen to fill series, and some have never been made.", "series": ["Exchange of X in WX6 with NH3, in the gas"], "method": {"program": "The DFT code, in Gaussian basis sets, with all electrons and scalar relativity (X2C).", "structures": "Shapes, conformers and spins were searched with the learned potential OrbMol-v2. The lowest few of each spin were then relaxed in PBE0-D3(BJ), which also gave the harmonic vibrations. That used x2c-TZVPPall on C and H, and the energies' basis on other atoms.", "energies": "Single points on those structures, each with a search for lower electronic states, in x2c-TZVPPall (quadruple zeta from K on) with added diffuse functions, and with no counterpoise correction. Open shells are unrestricted, and so is a singlet where that lowers it. Each species has the spin that is lowest in ωB97M-V, which is the main method. ωB97M(2) is a double hybrid.", "thermal_terms": "An ideal gas at 1 bar, of rigid rotors with PBE0-D3(BJ)'s unscaled harmonic vibrations. The entropy of modes under about 100 cm⁻¹ is damped by Grimme's formula. Only one conformer counts, so entropies and free energies of floppy molecules are rough. All the methods share these terms, and the spin–orbit shift.", "charges_and_bond_orders": "Intrinsic charges and spin populations come from the DFT code's own form of intrinsic atomic orbitals, and bond orders are Wiberg–Mayer indices in similar orbitals.", "spin_orbit_coupling": "Its shift is that of self-consistent two-component PBE0, in a triple-zeta basis with spin–orbit core potentials on heavy atoms. A light degenerate radical has its first-order lowering instead, and a free F, Cl or Br atom has its hydride's shift plus that lowering (an atom's from the DFT code's built-in PBE atom)."}, "check_against_measurements": "This reaction counts as unchecked, as the check had too few cases like it. On 30 measured exchange enthalpies (nearly all the mean, per ligand, of replacing all of a centre's halides, methyls or hydrides with HF or water), ωB97M-V is off by a mean of 5 kJ/mol (11%), and passes the marks that were set beforehand.", "check_of_the_search": "Of 139 random reactions that were searched again, with 2.5 times the effort and other random starts, 0 of 263 species and 2 of 32 saddles came out over 4 kJ/mol lower. The largest fall in a barrier was 41 kJ/mol (13%). The reaction enthalpies moved by a mean of 0.1 kJ/mol (0.04%). That leaves out 1 whose repeat hadn't ended.", "products_less_reactants": {"enthalpy_at_298_K_kJ_per_mol": {"ωB97M-V": 48.5, "PBE0-D3(BJ)": 42.1, "r²SCAN-D4": 44.6, "ωB97M(2)": 46.2}, "agreement": "The 4 values agree on its sign. They span 6 kJ/mol, or 13% of ωB97M-V's.", "its_parts_kJ_per_mol": {"ωB97M-V electronic energy": 49.4, "spin–orbit shift": -0.2, "PBE0-D3(BJ) zero-point energy": 3.0, "heating to 298 K": -3.7}, "PBE0-D3(BJ)_entropy_at_298_K_J_per_mol_K": 45, "ωB97M-V_Gibbs_energy_at_1_bar_kJ_per_mol": {"298 K": 35, "500 K": 25, "700 K": 14}, "D3(BJ)_dispersion's_part_of_PBE0's_value_kJ_per_mol": 27.6}, "barrier": {"path": "One step, in the reactant's spin, in which one molecule of the co-reactant binds to the centre, and passes a hydrogen to the leaving ligand's donor atom. No other mechanism was searched, and one may be faster. Any complex of the two reactants isn't calculated here. Where a Lewis acid meets a base such as NH3 or H2O, the barrier from their complex can be higher by 100 kJ/mol or more.", "search": "It's the lowest found in 48 tries with the learned potential OrbMol-v2, refined in PBE0-D3(BJ). Only the potential's own saddle, which lies close by, was followed downhill to both sides.", "check_against_measurements": "This kind of step is unchecked, as the check had no such case. A check on 9 measured activation energies (of β-hydride elimination from alkyls of B, Al and Ga, and of the decay of SiH4, Si2H6 and GeH4) missed its marks, as only 5 gave a saddle in PBE0. With ωB97M-V added for such saddles, 9 of the same cases give one, and ωB97M-V is off by a mean of 10 kJ/mol (6.3%), and most on Si2H6, whose saddle lies under its products. Its changes between like molecules are 83% off, and too few are clear for a verdict.", "from_the_separate_reactants_to_the_saddle_without_tunnelling": {"enthalpy_at_298_K_kJ_per_mol": {"ωB97M-V": 183.3, "PBE0-D3(BJ)": 187.7, "r²SCAN-D4": 179.4, "ωB97M(2)": 181.0}, "agreement": "The 4 values agree on its sign. They span 8 kJ/mol, or 5% of ωB97M-V's.", "its_parts_kJ_per_mol": {"ωB97M-V electronic energy": 181.3, "spin–orbit shift": -0.4, "PBE0-D3(BJ) zero-point energy": 11.6, "heating to 298 K": -9.2}, "PBE0-D3(BJ)_entropy_at_298_K_J_per_mol_K": -194, "ωB97M-V_Gibbs_energy_at_1_bar_kJ_per_mol": {"298 K": 241, "500 K": 279, "700 K": 315}, "D3(BJ)_dispersion's_part_of_PBE0's_value_kJ_per_mol": -18.4}, "saddle_in_PBE0-D3(BJ)": {"imaginary_wavenumber_cm⁻¹": 115, "breaking": [{"bond": "N–H", "length_Å": 1.101, "order": 0.61}, {"bond": "W–O", "length_Å": 2.461, "order": 0.31}], "forming": [{"bond": "O–H", "length_Å": 1.361, "order": 0.25}, {"bond": "W–N", "length_Å": 2.214, "order": 0.52}], "moving_hydrogen's_intrinsic_charge_e": 0.33, "centre's_intrinsic_charge_e": 1.99, "atoms_Å": "W 0.000 0.000 0.000; C 1.503 -2.687 -2.374; C 1.617 -1.175 -2.496; C 1.280 -0.715 -3.906; C 3.007 -0.715 -2.096; O 0.671 -0.570 -1.629; H 0.510 -3.029 -2.671; H 1.702 -2.986 -1.346; H 2.229 -3.167 -3.033; H 1.313 0.373 -3.967; H 0.284 -1.049 -4.196; H 2.003 -1.124 -4.615; H 3.109 0.358 -2.251; H 3.178 -0.939 -1.046; H 3.756 -1.226 -2.703; C 2.657 2.628 -0.555; C 2.359 1.949 0.779; C 1.565 2.830 1.739; C 3.700 1.629 1.433; O 1.670 0.729 0.569; H 1.790 2.600 -1.204; H 3.481 2.118 -1.055; H 2.951 3.668 -0.399; H 0.567 3.025 1.361; H 1.478 2.325 2.702; H 2.083 3.778 1.896; H 4.252 2.557 1.596; H 4.299 0.991 0.784; H 3.573 1.133 2.395; C -0.859 0.752 3.992; C -1.563 0.068 2.828; C -2.819 0.840 2.456; C -1.911 -1.371 3.189; O -0.682 0.083 1.726; H -0.589 1.771 3.714; H -1.521 0.793 4.859; H 0.048 0.216 4.268; H -3.270 0.426 1.555; H -3.544 0.792 3.271; H -2.579 1.885 2.266; H -2.549 -1.826 2.429; H -1.008 -1.971 3.302; H -2.461 -1.396 4.131; C -2.315 -1.341 -2.725; C -2.851 -0.722 -1.437; C -3.960 0.266 -1.813; C -3.537 -1.805 -0.585; O -1.850 0.002 -0.749; H -1.507 -2.048 -2.545; H -1.927 -0.571 -3.391; H -3.115 -1.872 -3.244; H -3.573 1.103 -2.389; H -4.442 0.661 -0.917; H -4.723 -0.238 -2.410; H -2.990 -2.745 -0.536; H -3.705 -1.437 0.428; H -4.513 -2.035 -1.014; C 2.056 -3.624 2.170; C 2.329 -2.157 1.827; C 2.074 -1.314 3.072; C 3.787 -2.030 1.391; O 1.483 -1.808 0.767; H 2.698 -3.972 2.984; H 1.015 -3.754 2.479; H 2.235 -4.254 1.296; H 1.101 -1.562 3.499; H 2.833 -1.498 3.836; H 2.069 -0.257 2.819; H 4.017 -1.001 1.129; H 4.471 -2.346 2.183; H 3.965 -2.656 0.514; C -1.149 2.356 -2.613; C -1.049 2.776 -1.154; C -2.397 2.945 -0.466; C -0.349 4.135 -1.103; O -0.255 1.834 -0.445; H -1.563 1.359 -2.704; H -0.153 2.351 -3.059; H -1.770 3.060 -3.171; H -2.248 3.423 0.505; H -3.047 3.589 -1.061; H -2.876 1.988 -0.313; H -1.006 4.884 -1.550; H -0.146 4.434 -0.075; H 0.588 4.137 -1.657; N -0.700 -2.097 0.118; H 0.281 -2.396 0.519; H -1.470 -2.213 0.754; H -0.930 -2.488 -0.780"}}, "repeat_with_ωB97M-V's_structures": {"reaction": {"enthalpy_at_298_K_kJ_per_mol": {"ωB97M-V": 50.8, "PBE0-D3(BJ)": 40.2, "r²SCAN-D4": 45.2, "ωB97M(2)": 48.5}, "change_from_the_first_kJ_per_mol": {"ωB97M-V electronic energy": 3.0, "zero-point energy": -1.6}}, "barrier": {"enthalpy_at_298_K_kJ_per_mol": {"ωB97M-V": 184.9, "PBE0-D3(BJ)": 179.8, "r²SCAN-D4": 175.9, "ωB97M(2)": 183.1}, "change_from_the_first_kJ_per_mol": {"ωB97M-V electronic energy": 5.0, "zero-point energy": -4.9}}}, "rates": {"method": "Transition-state theory for this one path, with no tunnelling or recrossing, for a free precursor molecule in 100 Pa of the co-reactant. It's capped where the step or its reverse would outrun the collisions of hard spheres 5 Å across. Where the two bind by over about 90 kJ/mol, most of the precursor can be held as their complex, and reacts more slowly than this. It's the forward rate alone, in the high-pressure limit, so a small molecule at a reactor's pressure can be far slower, and a surface far faster. The rates aren't checked against measurements, and an error of 10 kJ/mol changes one 8-fold at 300 °C. The methods share their entropies, whose error can be tenfold too, and isn't in the spread.", "200 °C": {"log10_of_the_rate_per_s": {"ωB97M-V": -20.2, "PBE0-D3(BJ)": -20.7, "r²SCAN-D4": -19.8, "ωB97M(2)": -20.0}, "spread_across_methods_in_powers_of_ten": 0.9, "in_ωB97M-V": {"set_by": "the saddle", "ΔH_kJ_per_mol": 182, "log10_of_the_prefactor_of_exp(−ΔH/RT)_per_s": -0.1}}, "300 °C": {"log10_of_the_rate_per_s": {"ωB97M-V": -16.5, "PBE0-D3(BJ)": -16.9, "r²SCAN-D4": -16.2, "ωB97M(2)": -16.3}, "spread_across_methods_in_powers_of_ten": 0.8, "in_ωB97M-V": {"set_by": "the saddle", "ΔH_kJ_per_mol": 183, "log10_of_the_prefactor_of_exp(−ΔH/RT)_per_s": 0.1}}, "400 °C": {"log10_of_the_rate_per_s": {"ωB97M-V": -13.9, "PBE0-D3(BJ)": -14.3, "r²SCAN-D4": -13.6, "ωB97M(2)": -13.7}, "spread_across_methods_in_powers_of_ten": 0.6, "in_ωB97M-V": {"set_by": "the saddle", "ΔH_kJ_per_mol": 183, "log10_of_the_prefactor_of_exp(−ΔH/RT)_per_s": 0.3}}}, "species": [{"species": "W(OtBu)6", "name": "hexakis(tert-butoxo)tungsten", "formula": "C24H54O6W", "spin": "singlet", "starts_relaxed": {"by the learned potential": 56, "by DFT, until clearly higher": 1}, "in_PBE0-D3(BJ)": {"bonds_to_the_centre": [{"ligand": "OtBu", "count": 6, "distances_Å": {"W–O": 1.9}, "bond_order": 0.86, "relaxed_force_constant_N_per_m": 291, "ligand's_intrinsic_charge_e": -0.34}], "angles_degrees": {"O–W–O": [88, 89, 90, 91, 92, 177, 178]}, "centre's_charge_e": {"intrinsic": 2.0, "Bader": 3.28}, "dipole_moment_D": 0.39, "highest_filled_level_eV": -6.9, "orbital_gap_eV": 5.6, "zero_point_energy_kJ_per_mol": 1985.8, "entropy_at_298_K_J_per_mol_K": 988, "strongest_harmonic_infrared_bands_[cm⁻¹,km/mol]": [[536, 403], [996, 2089], [1210, 1038], [1263, 194], [3139, 412]], "atoms_Å": "W 0.000 0.000 0.000; C 1.638 -2.180 -2.756; C 1.666 -0.662 -2.653; C 1.381 -0.045 -4.015; C 3.010 -0.179 -2.125; O 0.640 -0.241 -1.772; H 0.708 -2.514 -3.216; H 1.713 -2.624 -1.765; H 2.471 -2.537 -3.365; H 1.394 1.044 -3.954; H 0.402 -0.362 -4.376; H 2.134 -0.358 -4.741; H 3.013 0.908 -2.046; H 3.200 -0.593 -1.135; H 3.812 -0.485 -2.799; C 3.121 2.869 0.290; C 2.036 2.205 1.125; C 1.094 3.254 1.704; C 2.659 1.384 2.245; O 1.314 1.338 0.272; H 2.678 3.400 -0.553; H 3.813 2.120 -0.097; H 3.684 3.583 0.894; H 0.721 3.919 0.925; H 0.243 2.768 2.177; H 1.614 3.859 2.448; H 3.267 2.019 2.891; H 3.293 0.602 1.826; H 1.880 0.914 2.845; C -0.884 0.792 4.081; C -1.585 0.370 2.796; C -2.634 1.399 2.400; C -2.225 -0.998 2.985; O -0.615 0.299 1.770; H -0.431 1.778 3.973; H -1.597 0.831 4.906; H -0.099 0.079 4.338; H -3.113 1.114 1.465; H -3.396 1.485 3.177; H -2.171 2.377 2.257; H -2.664 -1.343 2.053; H -1.484 -1.732 3.304; H -3.006 -0.947 3.746; C -2.188 -1.990 -2.367; C -2.482 -1.860 -0.879; C -3.678 -0.946 -0.647; C -2.752 -3.237 -0.289; O -1.345 -1.322 -0.229; H -1.351 -2.669 -2.524; H -1.931 -1.023 -2.795; H -3.060 -2.388 -2.891; H -3.439 0.072 -0.947; H -3.959 -0.935 0.407; H -4.537 -1.294 -1.223; H -1.907 -3.902 -0.469; H -2.918 -3.172 0.787; H -3.641 -3.677 -0.747; C 0.687 -3.618 1.029; C 1.636 -2.466 1.323; C 1.635 -2.154 2.813; C 3.050 -2.801 0.870; O 1.206 -1.322 0.615; H 1.022 -4.524 1.538; H -0.320 -3.374 1.367; H 0.645 -3.817 -0.043; H 0.648 -1.823 3.129; H 1.905 -3.045 3.384; H 2.352 -1.366 3.041; H 3.710 -1.948 1.036; H 3.438 -3.652 1.434; H 3.074 -3.055 -0.190; C -2.021 1.776 -2.893; C -1.460 2.359 -1.603; C -2.482 3.271 -0.941; C -0.183 3.129 -1.911; O -1.200 1.299 -0.698; H -2.948 1.233 -2.706; H -1.298 1.094 -3.339; H -2.231 2.575 -3.607; H -2.080 3.672 -0.009; H -2.736 4.105 -1.598; H -3.394 2.719 -0.712; H -0.389 3.903 -2.653; H 0.209 3.604 -1.015; H 0.580 2.457 -2.302"}}, {"species": "NH3", "name": "ammonia", "formula": "H3N", "smiles": "N", "spin": "singlet"}, {"species": "W(NH2)(OtBu)5", "name": "amidopentakis(tert-butoxo)tungsten", "formula": "C20H47NO5W", "spin": "singlet", "starts_relaxed": {"by the learned potential": 56, "by DFT, until clearly higher": 2}, "in_PBE0-D3(BJ)": {"bonds_to_the_centre": [{"ligand": "NH2", "count": 1, "distances_Å": {"W–N": 1.996}, "bond_order": 0.91, "relaxed_force_constant_N_per_m": 316, "ligand's_intrinsic_charge_e": -0.31}, {"ligand": "OtBu", "count": 2, "distances_Å": {"W–O": 1.896}, "bond_order": 0.85, "relaxed_force_constant_N_per_m": 300, "ligand's_intrinsic_charge_e": -0.34}, {"ligand": "OtBu", "count": 1, "distances_Å": {"W–O": 1.919}, "bond_order": 0.82, "relaxed_force_constant_N_per_m": 257, "ligand's_intrinsic_charge_e": -0.37}, {"ligand": "OtBu", "count": 2, "distances_Å": {"W–O": 1.879}, "bond_order": 0.9, "relaxed_force_constant_N_per_m": 337, "ligand's_intrinsic_charge_e": -0.3}], "angles_degrees": {"N–W–O": [84, 86, 92, 95, 177], "O–W–O": [85, 88, 89, 90, 92, 95, 170, 173]}, "centre's_charge_e": {"intrinsic": 1.96, "Bader": 3.22}, "dipole_moment_D": 1.2, "highest_filled_level_eV": -6.38, "orbital_gap_eV": 5.11, "zero_point_energy_kJ_per_mol": 1723.1, "entropy_at_298_K_J_per_mol_K": 901, "strongest_harmonic_infrared_bands_[cm⁻¹,km/mol]": [[994, 600], [1006, 789], [1021, 288], [1212, 956], [3135, 356]], "atoms_Å": "W 0.000 0.000 0.000; N 0.755 -1.614 0.900; H 0.240 -2.196 1.539; H 1.716 -1.908 0.831; C 0.093 -0.342 -3.761; C -0.283 -1.479 -2.822; C 0.851 -2.487 -2.686; C -1.542 -2.173 -3.321; O -0.562 -0.936 -1.551; H 0.306 -0.724 -4.762; H 0.973 0.180 -3.389; H -0.728 0.374 -3.825; H 1.741 -2.002 -2.289; H 1.092 -2.926 -3.656; H 0.564 -3.286 -2.001; H -1.367 -2.623 -4.300; H -2.360 -1.456 -3.414; H -1.847 -2.960 -2.630; C -0.460 0.586 3.637; C 0.705 1.207 2.878; C 1.998 0.484 3.232; C 0.828 2.684 3.224; O 0.455 1.124 1.487; H -0.317 0.708 4.713; H -1.398 1.061 3.352; H -0.538 -0.477 3.412; H 1.945 -0.558 2.920; H 2.163 0.519 4.311; H 2.852 0.956 2.745; H 1.042 2.816 4.287; H 1.637 3.141 2.652; H -0.097 3.213 2.991; C -2.463 -2.733 0.707; C -2.801 -1.254 0.834; C -3.647 -0.792 -0.344; C -3.522 -0.980 2.145; O -1.600 -0.501 0.848; H -3.378 -3.324 0.630; H -1.911 -3.079 1.583; H -1.854 -2.904 -0.180; H -3.895 0.265 -0.239; H -4.576 -1.362 -0.390; H -3.099 -0.927 -1.275; H -3.729 0.087 2.245; H -2.912 -1.294 2.992; H -4.469 -1.522 2.179; C -0.054 3.847 -0.488; C -1.224 2.890 -0.680; C -2.190 2.978 0.494; C -1.949 3.191 -1.985; O -0.723 1.579 -0.778; H 0.624 3.782 -1.340; H 0.495 3.587 0.416; H -0.408 4.876 -0.406; H -3.030 2.300 0.344; H -1.684 2.697 1.417; H -2.577 3.993 0.596; H -1.259 3.104 -2.826; H -2.763 2.480 -2.134; H -2.363 4.201 -1.977; C 3.282 1.913 -0.216; C 3.086 0.524 -0.803; C 3.866 -0.518 -0.013; C 3.521 0.509 -2.261; O 1.710 0.200 -0.754; H 2.890 1.958 0.798; H 4.342 2.173 -0.202; H 2.750 2.652 -0.816; H 4.936 -0.307 -0.063; H 3.698 -1.514 -0.428; H 3.565 -0.513 1.034; H 4.579 0.767 -2.341; H 2.946 1.236 -2.836; H 3.374 -0.478 -2.702"}}, {"species": "tBuOH", "name": "tert-butanol", "formula": "C4H10O", "smiles": "CC(C)(C)O", "spin": "singlet"}], "run_times": ["search over shapes, conformers and spins, with the learned potential OrbMol-v2, 4 runs (4 to 85 atoms): 11 to 3,120 s each on 4 vCPUs (AMD EPYC).", "PBE0-D3(BJ) relaxations and vibrations, in the DFT code, 2 runs (74 to 85 atoms): 127 to 128 s each on one H200.", "single points in four functionals, with PBE0's charges and bond orders, in the DFT code, 3 runs (74 to 89 atoms): 56 to 94 s each on one H200.", "PBE0-D3(BJ) relaxations and vibrations, in the DFT code, 2 runs (4 to 15 atoms): 7 to 30 s each on 4 vCPUs (AMD EPYC).", "single points in four functionals, with PBE0's charges and bond orders, in the DFT code, 4 runs (4 to 15 atoms): 7 to 65 s each on 4 vCPUs (AMD EPYC).", "PBE0 single points without and with spin–orbit coupling, in the DFT code, 3 runs (74 to 89 atoms): 75 to 123 s each on 32 vCPUs (AMD EPYC).", "PBE0 single points without and with spin–orbit coupling, in the DFT code, 2 runs (4 to 15 atoms): 3 to 5 s each on 4 vCPUs (AMD EPYC).", "search for the saddle point, with the learned potential OrbMol-v2 (89 atoms): 11,672 s on 4 vCPUs (AMD EPYC).", "PBE0-D3(BJ) saddle search and vibrations, in the DFT code (89 atoms): 100 s on one H200.", "ωB97M-V relaxation and vibrations, in the DFT code, with no result as it passed its time limit: 28,804 s on 32 vCPUs (Intel Xeon).", "ωB97M-V relaxation and vibrations, in the DFT code (85 atoms): 2,143 s on 60 vCPUs (Intel Xeon).", "single points in four functionals, with PBE0's charges and bond orders, in the DFT code, 4 runs (74 to 89 atoms): 61 to 84 s each on one H100.", "ωB97M-V relaxation and vibrations, in the DFT code (4 atoms): 12 s on 4 vCPUs (AMD EPYC).", "ωB97M-V relaxation and vibrations, in the DFT code (74 atoms): 1,649 s on 32 vCPUs (AMD EPYC).", "ωB97M-V relaxation and vibrations, in the DFT code (15 atoms): 60 s on 8 vCPUs (AMD EPYC).", "ωB97M-V saddle search, relaxations and vibrations, in the DFT code (89 atoms): 632 s on one H100."]}